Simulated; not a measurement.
{"formula": "GaBi", "space_group": "Fmmm", "property": "Bader charges", "method": {"name": "r²SCAN+rVV10, with Bader's analysis of the density", "program": "our DFT code", "known_error": "In our tests on over 100 crystals, our DFT code's and VASP's mean charges of an element differed by 0.01 e in the median, and by about 0.3 e at most, in perchlorates, where our DFT code's match a calculation with all the electrons."}, "notes": ["A Bader charge is not an oxidation state: in a salt it's usually smaller, and in an alloy it also counts how the atoms share the space.", "Our own script averages the atoms' charges, and gives any maximum of the density on a bond between two like atoms of a non-metal or metalloid to those atoms.", "Electrons between the atoms, as in an electride, count as an atom's unless the density has a maximum there.", "The values leave out spin–orbit coupling."], "caution": "The crystal's structure or ground state is in some doubt; see the notes after the results.", "values": {"mean_charges_e": {"Ga": 0.03, "Bi": -0.03}, "mean_basin_volumes_Å3": {"Ga": 19.4, "Bi": 32.0}}, "structure": {"cell": {"a": 4.645, "b": 4.709, "c": 18.81}, "sites": [["Ga", "8i", 0, 0, 0.209], ["Bi", "8i", 0, 0, 0.4142]], "relaxed_in": "r²SCAN+rVV10", "starting_structure": "a calculated one from the Alexandria database"}, "ground_state": {"method": "r²SCAN+rVV10", "program": "our DFT code", "energy_above_hull_meV_per_atom": 173, "magnetic_order": "none"}, "notes_on_the_results": {"notes": ["The remaining notes are on the crystal's structure and ground state.", "The crystal's structure is within 0.1 Å of space group I4/mmm.", "The crystal's relaxation began in space group C2/m with 4 atoms in the primitive cell, and ended within 0.03 Å of the higher symmetry of space group Fmmm.", "Another structure of this formula, one from the Materials Project in space group F-43m, lies 169 meV per atom below the crystal."]}, "run_times": {"this_property": ["Our DFT code, r²SCAN+rVV10 single point with Bader charges (4 atoms, 2,400 k-points): 19 s on 16 vCPUs (Intel Xeon)."]}}